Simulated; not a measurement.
{"formula": "InAsS3", "space_group": "Cmc2_1", "property": "electronic permittivity and Born charges", "method": {"name": "HSE06 perturbation theory, with the ions held, on the structure from r²SCAN+rVV10", "program": "dft", "known_error": "In our tests of HSE06 on 19 crystals without moments, the electronic permittivity was typically 2% from the measured one, and at worst 35% too low."}, "notes": ["Those differ slightly, which adds to the error of any difference between the runs, and can by itself fail a check.", "The indices and the reflectance, at normal incidence, hold well below the gap and above the vibrations, and the polarisability is by Clausius and Mossotti's relation. A single permittivity is a mean over directions, and the single index and the reflectance follow from the mean electronic permittivity. The principal indices are listed lowest first, and the birefringence is their spread.", "Tensors have x along a and y in the plane of a and b, and a Born tensor is that of the atom at its site's listed position, with a row for each direction of the field. An element's sites are numbered in the structure's order.", "The structure's stability wasn't tested in HSE06.", "The remaining notes are on the crystal's structure and ground state.", "The gap in r²SCAN+rVV10 is typically 20 to 30% too narrow, by our tests."], "caution": "Some of these results are doubtful; see the notes after them.", "structure": {"cell": {"a": 3.692, "b": 18.704, "c": 6.313}, "sites": [["In", "4a", 0, 0.164, 0], ["As", "4a", 0, 0.3546, 0.001], ["S", "4a", 0, 0.0803, 0.3419], ["S", "4a", 0, 0.2505, 0.6501], ["S", "4a", 0, 0.4137, 0.3225]], "relaxed_in": "r²SCAN+rVV10", "starting_structure": "a calculated one from the Alexandria database"}, "values": {"electronic_permittivity": 8.61, "refractive_index": 2.93, "principal_refractive_indices": [2.485, 2.953, 3.308], "birefringence": 0.823, "reflectance_below_the_gap": 0.242, "electronic_polarisability_Å3_per_formula_unit": 18.7, "electronic_permittivity_tensor": [[10.9, 0, 0], [0, 6.17, 0], [0, 0, 8.72]], "born_charges_e": [{"site": "In", "mean": 3.48, "tensor": [[4.0, 0, 0], [0, 1.94, 0.29], [0, 0.04, 4.51]]}, {"site": "As", "mean": 3.71, "tensor": [[6.08, 0, 0], [0, 1.63, 0.37], [0, 0.54, 3.42]]}, {"site": "S1", "mean": -2.45, "tensor": [[-4.71, 0, 0], [0, -0.61, -0.13], [0, -0.01, -2.04]]}, {"site": "S2", "mean": -2.74, "tensor": [[-3.62, 0, 0], [0, -2.06, 0.12], [0, -0.34, -2.54]]}, {"site": "S3", "mean": -2.0, "tensor": [[-1.75, 0, 0], [0, -0.9, -0.3], [0, -0.55, -3.35]]}]}, "ground_state": {"method": "r²SCAN+rVV10", "program": "dft", "energy_above_hull_meV_per_atom": 40, "magnetic_order": "none"}, "notes_on_the_results": {"notes": ["The field's k-mesh was a little too coarse. So HSE06's response is corrected by two thirds of the change that r²SCAN shows from that mesh to a converged one, since HSE06's electronic permittivity changed by about that share in our tests. Uncorrected, the mean electronic permittivity is 8.56.", "Light that passes straight through the layers has indices of 2.953 and 3.308, which differ by 0.355.", "Where the gap without exact exchange is narrow or closed, as it is here, HSE06's electronic permittivity can be far off.", "The remaining notes are on the crystal's structure and ground state.", "In a separate calculation of its elastic constants at 0 K, a strain lowered the structure's energy, so it came out mechanically unstable. These values are for it undistorted."]}, "run_times": {"this_property": ["HSE06 single point (10 atoms, 20 k-points): 13 s on 16 vCPUs (AMD EPYC).", "HSE06 DFPT permittivity and Born charges with their ground state (10 atoms, 20 k-points): 6.4 min on 16 vCPUs (AMD EPYC).", "HSE06 DFPT permittivity and Born charges with their ground state (10 atoms, 135 k-points): 24 min on 32 vCPUs (AMD EPYC).", "r²SCAN DFPT permittivity and Born charges with their ground state (10 atoms, 20 k-points): 78 s on 4 vCPUs (AMD EPYC).", "r²SCAN DFPT permittivity and Born charges with their ground state (10 atoms, 135 k-points): 1.9 min on 16 vCPUs (AMD EPYC).", "r²SCAN DFPT permittivity and Born charges with their ground state (10 atoms, 60 k-points, further k-points of its own for the field's response): 28 s on 16 vCPUs (AMD EPYC).", "Together these used 15 vCPU-hours."]}}